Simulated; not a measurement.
{"formula": "MgFe2PaO6", "space_group": "R3", "property": "relaxed structure and formation energy", "method": {"name": "r²SCAN+U (U = 2.5 eV on Fe)", "program": "dft", "known_error": "On oxides and halides with a U in our tests, it missed measured formation enthalpies by 0.03 eV per atom and volumes by 1% on average."}, "notes": ["A learned potential took the relaxation's first steps, and DFT finished it. No distortion of lower symmetry was looked for, except any that an order of spins or orbitals brings, so the crystal may be unstable against one.", "The values with spin–orbit coupling rest on a further run, with no atom moved and the spins started along c. All the others leave it out. With Pa to Cm we haven't tested the coupling's effect on the formation energy against measurement, and it can differ much between functionals and between programs.", "The hull is built from a list of measured and predicted phases of these elements, in the same method. Most of those were relaxed by a learned potential and then loosely by DFT, which in a few left the potential's cell as it was.", "The energies of the metals with a U, and of O₂, F₂ and Cl₂, each have a shift that is fitted to measured formation enthalpies.", "A label such as Fe1 counts that element's sites, in the structure's order.", "The formation energy is relative to hcp Mg, Fe's fitted energy, tetragonal Pa and O₂'s fitted energy.", "Our list of phases has no other structure of this formula, so none was compared.", "Few compounds of Pa have been made, so a missing competing phase is likelier than usual.", "Protactinium has no stable isotope, so this crystal is radioactive.", "In our tests on oxides, the gap in r²SCAN with a U missed measured ones by 0.5 eV on average, and was about as often too wide as too narrow.", "r²SCAN+U can choose the wrong magnetic order, or give one to a crystal that really has none."], "caution": "Some of these results are doubtful; see the notes after them.", "values": {"formation_energy_eV_per_atom": -2.647, "energy_above_hull_meV_per_atom": 76, "band_gap_eV": 1.24, "gap_is_direct": false, "least_direct_gap_eV": 1.99, "density_g_per_cm3": 6.58, "volume_Å3_per_atom": 11.68, "magnetic_order": "ferrimagnetic", "kind_of_order_is_decided_in_this_method": true, "net_moment_μB_per_formula_unit": 1.0, "formation_energy_with_spin_orbit_eV_per_atom": -2.658, "band_gap_with_spin_orbit_eV": 1.24, "dimensions_of_bonding": 3, "is_polar": true, "nearest_neighbours_Å": {"Fe–O": 1.98, "Mg–O": 2.11, "Pa–O": 2.15}, "neighbours": {"Mg": "6 O (3 at 2.11 and 3 at 2.14 Å) [MgO₆ octahedron, angles 78 to 104°]", "Fe1": "6 O (3 at 1.98 and 3 at 2.14 Å) [FeO₆ octahedron, angles 79 to 103°]", "Fe2": "6 O (3 at 2.06 and 3 at 2.23 Å) [FeO₆ octahedron, angles 82 to 103°]", "Pa": "6 O (3 at 2.15 and 3 at 2.24 Å) [PaO₆ octahedron, angles 80 to 106°]", "O1": "2 Fe at 1.98 and 2.23 Å, 1 Mg at 2.11 Å and 1 Pa at 2.24 Å", "O2": "2 Fe at 2.06 and 2.14 Å, 1 Mg at 2.14 Å and 1 Pa at 2.15 Å"}, "shortest_distances_of_other_pairs_Å": {"Mg–Fe": 2.92, "Fe–Pa": 2.93, "Mg–Pa": 3.87, "Fe–Fe": 3.87}, "lowest_mixture_of_other_formulas": [{"formula": "MgPa2O6", "space_group": "C2/c", "share_of_atoms": 0.45, "formation_energy_eV_per_atom": -3.766, "structure_is_from": "our own calculations"}, {"formula": "MgFe2O4", "space_group": "P4_122", "share_of_atoms": 0.35, "formation_energy_eV_per_atom": -2.111, "structure_is_from": "the Materials Project"}, {"formula": "Fe3O4", "space_group": "Imma", "share_of_atoms": 0.175, "formation_energy_eV_per_atom": -1.65, "structure_is_from": "the Materials Project"}, {"formula": "Fe", "share_of_atoms": 0.025}], "energy_above_that_mixture_meV_per_atom": 76}, "structure": {"cell": {"a": 5.377, "c": 13.996}, "sites": [["Mg", "3a", 0, 0, 0], ["Fe", "3a", 0, 0, 0.209], ["Fe", "3a", 0, 0, 0.7076], ["Pa", "3a", 0, 0, 0.4982], ["O", "9b", 0.0289, 0.6841, 0.27], ["O", "9b", 0.0517, 0.3682, 0.7716]], "relaxed_in": "r²SCAN+U (U = 2.5 eV on Fe)", "before_relaxation": {"source": "a calculated one from the Alexandria database", "space_group": "R3", "cell": {"a": 5.378, "c": 14.113}, "sites": [["Mg", "3a", 0, 0, 0], ["Fe", "3a", 0, 0, 0.208], ["Fe", "3a", 0, 0, 0.7016], ["Pa", "3a", 0, 0, 0.4958], ["O", "9b", 0.034, 0.685, 0.2706], ["O", "9b", 0.0524, 0.363, 0.7722]]}}, "notes_on_the_results": {"notes": ["Through its 6 O, Mg shares a face with 1 Fe, edges with 3 Fe, and corners with 3 Fe and 6 Pa. Through its 6 O, Fe1 shares a face with 1 Mg, edges with 3 Pa, and corners with 3 Mg and 6 Fe (Fe–O–Fe 134 to 136°). Through its 6 O, Fe2 shares a face with 1 Pa, edges with 3 Mg, and corners with 6 Fe (Fe–O–Fe 134 to 136°) and 3 Pa. Through its 6 O, Pa shares a face with 1 Fe, edges with 3 Fe, and corners with 6 Mg and 3 Fe.", "The lowest calculated mixture of competing phases rests on the fitted energy of Fe, with which that metal's compounds are usually off by 0.1 eV for each of its atoms, and seldom by over 0.3. Alloys and other metal-rich compounds of Fe are left out in r²SCAN+U, and one of them might lower the mixture.", "Occupations of the d shells' natural orbitals, out of 1 for each spin, with U = 2.5 eV on Fe: Fe1, majority 1.00 × 3, 0.99 × 2 and minority 0.26 × 2, 0.11, 0.10 × 2; Fe2, majority 1.00 × 2, 0.98 × 3 and minority 0.94, 0.12 × 2, 0.04 × 2.", "The electrons with a U may settle in several states, and this is the lowest that a search found in this cell.", "The band gap runs from the top of the valence bands at the zone-boundary point k = (0.5, 0, 0.5) in the majority spin to the bottom of the conduction bands at the zone-boundary point k = (0, 0.5, 1) in the other. The least direct gap within one spin lies at the zone-boundary point k = (0.5, 0, 0.5). Here k is in the reciprocal axes of the conventional cell."]}, "run_times": {"relaxation_and_ground_state": ["The learned potential PET-OMat, first guess at the structure, which DFT may not use (10 atoms): 6 s on 4 vCPUs (AMD EPYC).", "r²SCAN+U single point, 12 runs: from 4 s (10 atoms, 4×4×4 k-mesh, light settings) to 33 s (10 atoms, 7×7×7 k-mesh, spin-polarised) on 4 vCPUs (AMD EPYC), summing to 2.8 min.", "r²SCAN+U single point, 4 runs (20 atoms, 32 k-points, spin-polarised, light settings): 10 to 16 s each on 16 vCPUs (AMD EPYC), summing to 49 s.", "r²SCAN+U search for the lowest filling of the orbitals, 2 runs (10 atoms, spin-polarised, light settings): 4 s (3×3×3 k-mesh) and 20 s (25 k-points) on 4 vCPUs (AMD EPYC).", "r²SCAN+U relaxation, 2 runs (10 atoms, 98 k-points, spin-polarised): 25 s (9 steps) and 27 s (8 steps) on 16 vCPUs (AMD EPYC).", "r²SCAN+U single point with band energies, 2 runs (10 atoms, 7×7×7 k-mesh, spin-polarised): 13 s (bands at 30 k-points) and 17 s (bands at 94 k-points) on 16 vCPUs (AMD EPYC).", "r²SCAN+U single point with band energies (10 atoms, 4×4×4 k-mesh, bands at 15 k-points, spin-polarised): 15 s on 4 vCPUs (AMD EPYC).", "r²SCAN+U+SOC single point with band energies (10 atoms, 4×4×4 k-mesh, bands at 15 k-points): 22 s on 16 vCPUs (AMD EPYC).", "Together these used 55 vCPU-minutes."]}}